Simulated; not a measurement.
{"formula": "K2Ag4Se3", "space_group": "C2/m", "property": "refractive index and optical absorption", "method": {"name": "r²SCAN by independent particles, moved to HSE06's gap, without excitons, local fields, phonons or spin–orbit coupling", "program": "dft", "known_error": "In our tests on 54 crystals with direct gaps over 1.2 eV, it missed the refractive index measured below the gap by 3% on average, while Abbe numbers were about a quarter too high, and absorption near the edge was often only half the measured."}, "notes": ["The onsets share the error of HSE06's gap. In our tests on 80 compounds of Cu or Ag, HSE06 missed the measured gap by 0.35 eV on average, and was usually too narrow.", "The remaining notes are on the crystal's structure and ground state.", "r²SCAN puts Cu's and Ag's filled d levels too high, so such a compound's gap is typically 0.6 to 1.1 eV too narrow, and can close."], "caution": "Some of these results are doubtful; see the notes after them.", "values": {"refractive_index_at_long_wavelengths": 2.74, "electronic_permittivity": 7.48, "refractive_index_at_589_nm": 2.75, "refractive_index_at_589_nm_by_polarisation": {"at 4° from c": 2.64, "nearly perpendicular to the bc plane": 2.77, "along b": 2.87}, "birefringence_at_long_wavelengths": 0.33, "birefringence_at_589_nm": 0.227, "abbe_number": null, "onset_of_direct_absorption_at_1_per_μm_eV": 0.66, "onset_above_band_gap_eV": 0.02, "onset_of_direct_absorption_at_10_per_μm_eV": 1.92, "direct_absorption_at_589_nm_per_μm": 11, "efficiency_of_an_ideal_solar_cell_0.5_μm_thick_by_direct_absorption_percent": 19.3}, "structure": {"cell": {"a": 18.041, "b": 4.433, "c": 11.891, "beta": 108.21}, "sites": [["K", "4i", 0.1641, 0, 0.3384], ["K", "4i", 0.3142, 0, 0.1577], ["Ag", "4i", 0.084, 0, 0.5799], ["Ag", "4i", 0.0879, 0, 0.0167], ["Ag", "4i", 0.4812, 0, 0.8709], ["Ag", "4i", 0.4908, 0, 0.6223], ["Se", "4i", 0.0338, 0, 0.7769], ["Se", "4i", 0.3372, 0, 0.8839], ["Se", "4i", 0.3537, 0, 0.4592]], "relaxed_in": "r²SCAN", "starting_structure": "a measured one from the Crystallography Open Database"}, "ground_state": {"method": "r²SCAN", "program": "dft", "energy_above_hull_meV_per_atom": 0, "magnetic_order": "none"}, "notes_on_the_results": {"notes": ["Every transition is moved up by 0.41 eV, which makes the least direct gap 0.64 eV, as in HSE06. That is also its band gap.", "The transition across r²SCAN's least direct gap, at Γ, is weak: its Kane energy 2|p|²/m is 0.71 eV, as a mean over polarisations. The first transition at that point whose mean Kane energy is 1 eV or more lies 2.00 eV higher.", "Some polarisation reaches 1 per μm at 0.64 eV, and at 1.33 eV all of them do, a spread of 0.69 eV. The first polarisation lies along b and the last at 39° from a, 90° apart.", "Up to 8 eV, the mean ε₂, smoothed by 0.1 eV, has peaks of 6.8 at 4.0 eV and 7.0 at 5.3 eV.", "Light of 589 nm lies above the direct gap, so the index there is the real part of a complex one, which we haven't tested and which can change fast with the wavelength. The mean index doesn't rise from 656 nm to 486, where it is 2.88 and 2.75, so it has no Abbe number.", "Sunlight (AM1.5G) offers 61.1 mA/cm² above the band gap of 0.64 eV, of which a film 500 nm thick on a mirror, with no reflection at its front, absorbs 57.1. With only the radiative loss of a perfect absorber with that gap, a film's efficiency would be 19.3%. That is as uncertain as the absorption near the edge.", "The shift exceeds the gap that it corrects, so the strength of the absorption near the edge is uncertain."]}, "run_times": {"this_property": ["HSE06 single point with band energies, 2 runs (18 atoms, 36 k-points): 22 s (bands at 5 k-points) and 42 s (bands at 2 k-points) on 32 vCPUs (AMD EPYC).", "HSE06 single point (18 atoms, 36 k-points): 18 s on 32 vCPUs (AMD EPYC).", "r²SCAN single point with independent-particle optics (18 atoms, 96 k-points, 48-point k-mesh for the optics, 225 bands, k·p interpolation between the k-points): 49 s on 16 vCPUs (AMD EPYC).", "r²SCAN single point with independent-particle optics (18 atoms, 96 k-points, 1 k-point for the optics, 23 empty bands): 20 s on 16 vCPUs (AMD EPYC).", "Together these used 62 vCPU-minutes."]}}